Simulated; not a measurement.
{"material": "amorphous Ga₇₆Zn₂₄ oxide", "nominal_atomic_percent": {"Ga": 31.93, "O": 57.98, "Zn": 10.08}, "how_its_cells_were_made": "The learned potential PET-MAD-S 1.6 cooled 6 melts of about 100 atoms (starting temperature 2900 to 3300 K) at 64 to 74 K/ps, with its pressure corrected to DFT's, to 45% of their starting temperature, and then to 300 K in a few ps. VASP, in r²SCAN+rVV10 without spin, then relaxed each glass's atoms and volume at 0 K. Springs kept the hot anions from pairing. So fast a quench leaves more disorder than a real glass has, and the composition may really crystallise or unmix.", "cell": "Number 4 of 6. One cell's values scatter about the glass's.", "atoms_in_the_cell": {"Ga": 32, "O": 58, "Zn": 10}, "structure": {"method": "A learned potential's quench, last relaxed in r²SCAN+rVV10 by our DFT code.", "cubic_cell_side_angstrom": 10.62, "positions_angstrom": {"Ga": [[8.82, 0.78, 4.3], [4.09, 9.35, 3.65], [1.59, 7.28, 3.73], [6.9, 6.0, 5.36], [9.05, 4.14, 6.47], [1.58, 5.39, 6.16], [10.02, 9.23, 8.95], [9.11, 6.68, 2.7], [9.65, 7.33, 5.86], [3.27, 10.56, 6.3], [1.32, 0.25, 3.78], [1.21, 1.88, 1.32], [10.62, 10.46, 6.51], [5.85, 1.27, 4.82], [4.63, 5.06, 8.82], [0.33, 3.66, 3.79], [1.56, 4.41, 9.59], [4.23, 4.44, 5.51], [5.14, 3.43, 2.82], [10.27, 6.35, 8.66], [4.29, 7.39, 6.8], [6.06, 0.82, 1.85], [2.46, 7.41, 9.56], [7.97, 3.62, 3.39], [4.13, 2.4, 10.42], [5.0, 2.26, 7.56], [10.25, 9.32, 2.08], [4.66, 6.48, 3.07], [6.65, 5.62, 0.89], [8.19, 8.2, 0.34], [8.77, 0.86, 0.02], [2.31, 5.21, 1.74]], "O": [[6.24, 5.09, 9.78], [1.06, 2.81, 8.51], [5.29, 8.06, 4.09], [4.06, 4.76, 2.18], [8.41, 3.14, 7.87], [10.57, 1.4, 0.05], [4.75, 2.9, 4.56], [8.45, 2.82, 0.08], [0.75, 7.84, 9.07], [7.5, 0.15, 1.08], [5.59, 2.13, 9.31], [6.3, 1.44, 6.59], [8.68, 0.14, 8.91], [8.4, 6.29, 0.91], [2.28, 9.19, 4.04], [1.32, 5.53, 7.97], [4.73, 10.03, 1.98], [1.25, 10.45, 1.89], [1.41, 5.15, 3.36], [1.27, 3.71, 0.89], [2.69, 1.28, 0.12], [3.39, 1.41, 7.43], [9.69, 9.4, 0.29], [3.97, 6.73, 8.56], [2.99, 7.1, 2.59], [3.45, 3.88, 9.6], [9.38, 1.1, 6.05], [6.61, 8.34, 10.04], [9.43, 4.8, 2.81], [9.19, 5.96, 7.06], [4.32, 0.2, 4.77], [1.53, 0.57, 5.68], [0.73, 6.89, 5.34], [9.33, 2.4, 3.54], [7.23, 10.49, 4.46], [3.65, 9.01, 7.06], [10.22, 4.85, 9.75], [9.66, 8.91, 6.72], [8.87, 7.65, 9.1], [3.35, 6.21, 5.76], [6.67, 2.0, 3.26], [5.46, 5.43, 4.4], [5.69, 6.97, 1.62], [2.51, 3.84, 5.73], [0.71, 10.36, 8.19], [3.35, 8.75, 10.4], [1.34, 2.09, 3.2], [7.73, 4.32, 5.18], [6.19, 6.95, 6.81], [0.04, 3.98, 5.63], [4.88, 2.18, 1.44], [2.12, 5.95, 0.04], [5.03, 4.12, 7.24], [0.13, 7.59, 2.6], [8.28, 7.05, 4.54], [10.14, 10.21, 3.76], [8.35, 8.44, 2.28], [6.73, 4.32, 2.19]], "Zn": [[1.75, 2.46, 6.72], [5.06, 8.41, 0.48], [7.12, 3.37, 9.44], [9.87, 2.91, 9.19], [7.07, 7.5, 8.39], [8.0, 1.12, 7.44], [7.07, 8.74, 3.7], [9.58, 4.39, 0.87], [2.88, 10.09, 0.96], [1.48, 1.05, 9.24]]}}, "density": {"method": "The volume that VASP's r²SCAN+rVV10 gave after the learned potential's quench.", "known_error": "It was 4% from the measured density (root mean square) in 45 oxide glasses and dense films.", "g_per_cm3": 5.29}, "thermal_conductivity": {"method": "Calculated by the harmonic theory of Allen and Feldman, in r²SCAN+rVV10 without spin, by our plane-wave PAW DFT code. That relaxed the cell's atoms again at its volume, to 0.003 eV/Å, and found its force constants by perturbation theory, at 500 eV and Γ. They were interpolated to 4×4×4 wavevectors, with the long-ranged forces of the Born charges. A mode's diffusivity sums its couplings to the others by the heat flux, and we gave that sum's delta function a Gaussian's standard deviation of 1.1 meV, which is four spacings of the lower half of the modes. The modes have Bose–Einstein statistics, and the structure is frozen at every temperature. Anharmonicity, the long free paths of sound waves, any electrons' heat and a film's interfaces are left out.", "known_error": "It usually reads low, and it failed its check on films. For about 55 bulk oxide glasses at room temperature, it gave a median 0.8 of the measured value, and 0.65 to 1.1 for eight in ten. About a quarter of those were measured as diffusivities, which we multiplied by our own heat capacities. For 19 oxide and nitride films the median was 0.8 too, but that range was 0.5 to 1.6, and it predicted the changes between one laboratory's films no better than assuming none. In–Zn and In–Ga–Zn oxides read 0.45 to 0.75, and no oxide of Hf or Zr could be checked. Other temperatures are nearly unchecked, and the cold values can be much lower still, as Si₃N₄'s was at 100 K.", "at_300_k_w_per_m_k": 0.836, "along_x_y_and_z_at_300_k_w_per_m_k": [0.824, 0.832, 0.851], "by_temperature_w_per_m_k": {"100 K": 0.465, "150 K": 0.617, "200 K": 0.718, "250 K": 0.788, "300 K": 0.836, "400 K": 0.895, "500 K": 0.928, "600 K": 0.947}}, "dielectric_response": {"method": "Perturbation theory in r²SCAN+rVV10 by our DFT code, on a shifted 2×2×2 mesh, with the ions' part from the harmonic modes at Γ. One soft mode can dominate that part in a cell.", "known_error": "These weren't themselves checked against measurements. In 356 oxide cells both constants were a median 2% above those of a method in VASP, whose static constant erred by about 25% against measured oxides. That one was 1.6 to 1.8 times too high for five of nine films with much La or Zr, and only 0.4 to 0.6 of the four highest measured constants, those of Nb₂O₅, SrTa₂O₆, LaLuO₃ and a bismuth borate.", "electronic_dielectric_constant": 3.65, "static_dielectric_constant": 12.5, "mean_born_charges_e": {"Ga": 2.95, "O": -1.99, "Zn": 2.09}}, "run_times": ["r²SCAN+rVV10 relaxation, perturbation theory with a field and Allen–Feldman sums in our DFT code (100 atoms): 610 s on 16 vCPUs (AMD EPYC)."]}